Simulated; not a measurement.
{"formula": "RbAu", "space_group": "Pm-3m", "property": "surface energy and band edges", "of": {"face": "(2 1 1)", "termination": "RbAu, with RbAu at 1.67 Å beneath it as cut"}, "method": {"name": "r²SCAN on a slab, with HSE06 for the band edges that are marked so", "program": "dft", "known_error": "In our tests on ten faces, ionisation energies were on average 0.4 eV off in HSE06 and 0.8 in r²SCAN, and up to 1.1 and 1.7 too low (MgO), and seven faces' affinities 0.3 and 0.4 eV off on average, and up to 0.9 and 1.2; the surface energy is untested."}, "notes": ["The cut breaks 19.4 Rb–Au (3.55 Å) and 9.7 Rb–Rb (4.10 Å) bonds per nm², for the two new faces together.", "The slab is bare and stoichiometric. A learned potential (PET-OMat) chose its cut and starting positions, from which r²SCAN relaxed it, with its middle held. A reconstruction may have been missed.", "The values leave out spin–orbit coupling.", "The remaining notes are on the crystal's structure and ground state.", "A real form can lie above another if it is made at high pressure or temperature. DFT can also misrank two forms, as r²SCAN puts rutile above anatase, and hcp Co above bcc.", "In an intermetallic compound, boride, carbide or silicide of a transition metal, the gap in r²SCAN can be too wide as well as too narrow."], "caution": "Some of these results are doubtful; see the notes after them.", "structure": {"cell": {"a": 4.098}, "sites": [["Rb", "1a", 0, 0, 0], ["Au", "1b", 0.5, 0.5, 0.5]], "relaxed_in": "r²SCAN", "starting_structure": "a measured one from the Crystallography Open Database", "slab": {"atoms": 24, "thickness_A": 20.1, "surface_cell": {"a": 5.8, "b": 7.1, "gamma": 90.0}}}, "values": {"surface_energy_J_per_m2": 0.23, "ionisation_energy_eV": 3.19, "electron_affinity_eV": 2.66, "ionisation_energy_hse06_eV": 2.95, "electron_affinity_hse06_eV": 2.63, "gap_at_face_eV": 0.53, "tensile_surface_stress_averaged_over_directions_N_per_m": 0.1, "outer_atoms_move_out_from_slab_middle_A": {"Rb": 0.06, "Au": -0.17}}, "ground_state": {"method": "r²SCAN", "program": "dft", "energy_above_hull_meV_per_atom": 24, "magnetic_order": "none"}, "notes_on_the_results": {"notes": ["Another cut of this face, which the learned potential puts about as low or lower, wasn't calculated to the end or failed a check.", "The remaining notes are on the crystal's structure and ground state.", "The crystal lies 24 meV per atom above another structure of this formula, one from Alexandria in space group Cmcm."]}, "run_times": {"this_property": ["The learned potential PET-OMat, first guess at the structure, which DFT may not use (2 atoms): 7 s on 4 vCPUs (AMD EPYC).", "The learned potential PET-OMat, screening and relaxations of candidate slabs, 4 runs (at most 128 atoms): from 18 s (1 face) to 78 s (8 faces) on 16 vCPUs, summing to 2.2 min.", "r²SCAN relaxation in a fixed cell, 4 runs (cell with vacuum): from 13 s (10 atoms, 12 k-points, 4 steps) to 17 s (16 atoms, 9 k-points, 3 steps) on 4 vCPUs (AMD EPYC), summing to 60 s.", "r²SCAN relaxation in a fixed cell, 5 runs (cell with vacuum): from 14 s (24 atoms, 9 k-points, 3 steps) to 70 s (36 atoms, 6 k-points, 10 steps) on 16 vCPUs (AMD EPYC), summing to 2.1 min.", "r²SCAN single point, 18 runs: from 6 s (2 atoms, 180 k-points) to 38 s (24 atoms, 12 k-points, cell with vacuum) on 4 vCPUs (AMD EPYC), summing to 4.9 min.", "r²SCAN single point (36 atoms, 12 k-points, cell with vacuum): 33 s on 16 vCPUs (AMD EPYC).", "r²SCAN single point with band energies, 4 runs (cell with vacuum): from 20 s (24 atoms, 25 k-points, bands at 17 k-points) to 33 s (24 atoms, 12 k-points, bands at 22 k-points) on 16 vCPUs (AMD EPYC), summing to 97 s.", "r²SCAN single point with band energies, 2 runs (2 atoms, bands at 1 k-point): 3 s (5×5×5 k-mesh) and 4 s (256 k-points) on 4 vCPUs (AMD EPYC).", "HSE06 single point (2 atoms, 256 k-points): 4 s on 16 vCPUs (AMD EPYC).", "HSE06 single point, 4 runs (cell with vacuum): from 13 s (10 atoms, 12 k-points) to 30 s (18 atoms, 6 k-points) on 16 vCPUs (AMD EPYC), summing to 87 s.", "Together these used 2.6 vCPU-hours.", "These runs were for 5 cuts of its faces together."]}}